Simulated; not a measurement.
{"formula": "Rb2CdThO4", "space_group": "P2/m", "property": "band gap", "method": {"name": "HSE06, without phonons or spin–orbit coupling, but for the values that name the coupling", "program": "our DFT code", "known_error": "In our tests on 31 oxides and halides of Zn, Cd, Ga, In, Ge, Sn or Sb, HSE06's gap was nearly always narrower than the measured one, by 0.55 eV on average."}, "notes": ["The change that spin–orbit coupling makes to the gap is from HSE06 made self-consistent with it.", "Coordinates of k are in the reciprocal axes of the conventional cell."], "structure": {"cell": {"a": 6.05, "b": 3.635, "c": 6.905, "beta": 108.55}, "sites": [["Rb", "1a", 0, 0, 0], ["Rb", "1e", 0.5, 0.5, 0], ["Cd", "1f", 0, 0.5, 0.5], ["Th", "1g", 0.5, 0, 0.5], ["O", "2m", 0.2364, 0, 0.6795], ["O", "2n", 0.2907, 0.5, 0.3107]], "relaxed_in": "r²SCAN", "starting_structure": "a calculated one from the Alexandria database"}, "values": {"band_gap_eV": 3.57, "gap_type": "indirect", "valence_top_at": "zone-boundary point k = (0.5, 0, 0)", "conduction_bottom_at": "Γ", "least_direct_gap_eV": 3.93, "least_direct_gap_at": "Γ", "band_gap_with_spin_orbit_eV": 3.47, "least_direct_gap_with_spin_orbit_eV": 3.92}, "ground_state": {"method": "r²SCAN", "program": "our DFT code", "energy_above_hull_meV_per_atom": 46, "band_gap_eV": 2.75, "band_gap_with_spin_orbit_eV": 2.61, "magnetic_order": "none"}, "repeats": [{"of": "relaxation and ground state", "report": ["VASP relaxed Rb₂CdThO₄ again in r²SCAN, from our DFT code's structure but with its own starting spins, with VASP's own PAW files and energies of the elements. Our DFT code's values are in brackets.", "It has space group P2/m, with a = 6.053 Å (6.050 Å), b = 3.634 Å (3.635 Å), c = 6.909 Å (6.905 Å), β = 108.55° (108.55°), and no atom shifted by more than 0.001 Å within the cell.", "Formation energy: −2.333 eV per atom (−2.328).", "Volume: 18.01 Å³ per atom (17.99).", "Gap in HSE06: 3.55 eV (3.57).", "Gap in r²SCAN: 2.73 eV (2.75).", "For the gap, VASP ran HSE06 on a coarse k-mesh. Its gap is corrected by the change in our DFT code's from that mesh to the ground state's, which is under 0.01 eV."], "run_times": {"this_calculation": ["The learned potential PET-OMat, finite-difference Hessian to precondition DFT's relaxation (8 atoms): 8 s on 4 vCPUs (Intel Xeon).", "Our DFT code, HSE06 single point with band energies (8 atoms, 16 k-points, bands at 2 k-points): 13 s on 16 vCPUs (Intel Xeon)."]}}], "run_times": {"this_property": ["Our DFT code, HSE06 single point with band energies, 2 runs (8 atoms): 11 s (72 k-points, bands at 5 k-points) and 15 s (45 k-points, bands at 1 k-point) on 16 vCPUs (Intel Xeon).", "Our DFT code, HSE06+SOC single point with band energies (8 atoms, 45 k-points, bands at 1 k-point): 1.9 min on 16 vCPUs (Intel Xeon).", "Together these used 37 vCPU-minutes."]}}